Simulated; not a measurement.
{"formula": "PdPBr3", "space_group": "C2/m", "property": "band gap", "method": {"name": "HSE06, without phonons or spin–orbit coupling, but for the values that name the coupling", "program": "dft", "known_error": "In our tests on nine compounds of Pd, Pt or Ir without moments, none an oxide, fluoride or chloride, HSE06 missed the measured gap by 0.3 eV on average, either way."}, "notes": ["HSE06's band edges were sought on its k-mesh, at points where the ground state's bands lie at or near their edges, and where its own levels pointed to a narrower gap. So a place that symmetry doesn't fix is usually taken from those bands, and is only rough.", "Coordinates of k are in the reciprocal axes of the conventional cell."], "structure": {"cell": {"a": 10.491, "b": 7.16, "c": 9.003, "beta": 118.3}, "sites": [["Pd", "4g", 0, 0.2491, 0], ["P", "4i", 0.0146, 0, 0.1558], ["Br", "4i", 0.146, 0, 0.7522], ["Br", "4i", 0.2249, 0, 0.3881], ["Br", "4i", 0.4928, 0, 0.1961]], "relaxed_in": "r²SCAN+rVV10", "starting_structure": "a calculated one from the Alexandria database"}, "values": {"band_gap_eV": 2.15, "gap_type": "indirect", "valence_top_at": "zone-boundary point k = (1, 0, −0.5)", "conduction_bottom_at": "near k = (0.05, 0.44, 0.45)", "least_direct_gap_eV": 2.4, "least_direct_gap_at": "near k = (0, 0.56, 0.5)", "band_gap_with_spin_orbit_eV": 2.15}, "ground_state": {"method": "r²SCAN+rVV10", "program": "dft", "energy_above_hull_meV_per_atom": 0, "band_gap_eV": 1.38, "magnetic_order": "none"}, "notes_on_the_results": {"notes": ["Spin–orbit coupling doesn't change the gap in r²SCAN on this structure, and so is taken not to change HSE06's.", "The remaining notes are on the crystal's structure and ground state.", "The crystal's relaxation began in space group P-1 with 10 atoms in the primitive cell, and ended within 0.03 Å of the higher symmetry of space group C2/m."]}, "run_times": {"this_property": ["HSE06 single point with band energies (10 atoms, 60 k-points, bands at 8 k-points): 25 s on 32 vCPUs (Intel Xeon).", "r²SCAN single point (10 atoms, 48 k-points): 13 s on 4 vCPUs (Intel Xeon).", "r²SCAN single point (10 atoms, 144 k-points): 13 s on 16 vCPUs (Intel Xeon).", "r²SCAN single point with band energies, 2 runs (10 atoms, 48 k-points): 7 s (bands at 60 k-points) and 11 s (bands at 146 k-points) on 16 vCPUs (Intel Xeon).", "r²SCAN single point with band energies (10 atoms, 48 k-points, bands at 30 k-points): 17 s on 4 vCPUs (Intel Xeon).", "r²SCAN+SOC single point with band energies (10 atoms, 48 k-points, with a search for the band edges over many further k-points): 68 s on 16 vCPUs (Intel Xeon).", "Together these used 42 vCPU-minutes.", "Of these, the runs added for a study of the band edges with spin–orbit coupling (methods run: r²SCAN, r²SCAN+SOC) used 28 vCPU-minutes.", "A calculation may also rest on runs that weren't added for it."]}}